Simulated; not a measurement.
{"property": "capture of carriers at a defect's level", "host": "Hf₀.₅Zr₀.₅O₂ in hafnia's polar orthorhombic form, with Hf and Zr in alternate (001) planes", "formula": "HfZrO4", "space_group": "Pc", "defect": "Sr on a site of Hf next to W on a site of Hf", "symbol": "Sr_Hf–W_Hf", "level": "(-1/-2)", "method": "Every value is calculated by DFT, and not measured, in our plane-wave PAW DFT code. Each is under its method's name: the screened hybrid HSE06; DD-r²SCAN, which is r²SCAN with a share of 1/ε∞ = 0.205 of unscreened exact exchange; the middle-range hybrid HISS; or plain r²SCAN, whose gap is too narrow. The cell has 144 sites, on r²SCAN's lattice, with one mean-value k-point and smooth cutoffs centred on 510 eV (HSE06 and HISS) and 540 eV (DD-r²SCAN and r²SCAN). Each charge's start came from a search of many sites, shapes and spins in r²SCAN and HSE06, on an earlier build. HSE06 relaxed those starts. To find two states that a downhill path joins, one charge's structure is then given the other charge and relaxed. Each method relaxed both states at those spins, and followed each along the line through the minima, with closed shells kept unpolarised. Lower electronic states were searched for at both minima's structures, and not at the other points. The points take a looser SCF tolerance than the default, which moved a test's energy by under 0.2 meV. Where the carrier leaves its orbital on the defect, the difference of the two curves is extended as a straight line. Levels have Kumagai and Oba's correction (Phys. Rev. B 89, 195205), and count from that method's own band edges. The ions beyond the cell are added, as a second vibration that a point charge displaces, to the relaxation energies, Huang–Rhys factors, light, barriers and cross-sections. Cross-sections follow Alkauskas, Yan and Van de Walle (Phys. Rev. B 90, 075202), on each method's anharmonic curves. All take HSE06's electron–phonon coupling with the bands within 26 meV of the edge, uncorrected for the cell's charge, and a point charge's Sommerfeld factor at HSE06's harmonic mean mass. That analysis is by our own code. There is no spin–orbit coupling, dispersion term, vibrational entropy or narrowing of the gap by vibrations.", "lab_check": {"result": "This kind missed most of the marks that were set before it was compared with measurements. Only its levels passed. The figures are HSE06's, mostly for Si, Ge and GaN, and no gate oxide or silicon nitride was checked.", "levels": "Passed in HSE06 and DD-r²SCAN, and missed in the other two. 55 of 57 were found, and missed by 0.13 eV on average (10% of the gap), and by up to 0.67. DD-r²SCAN's missed by 0.13, HISS's by 0.18 and r²SCAN's by 0.28. Differences within a host missed by 0.14 eV, which is 90% of their mean size, though those over 0.2 eV had the right sign in 93% of pairs. The only three in oxides (Ga₂O₃ and ZnO) were all about 0.4 eV too shallow (34 to 71% of their depth). HSE06's gaps of GaN and AlN are 8% too narrow, and the other hybrids' 5 to 16% too wide. Oxides' gaps may be further off.", "relaxation_energies": "Missed. 20 were too large by 0.17 eV on average (53% of the measured mean), as an offset and not a factor, and the other hybrids' were larger still. In GaN about 0.07 eV of that comes from how the measured ones are defined. Changes within a host were good to 28%, and those over 0.1 eV had the right sign in 96% of pairs. Ten phonon energies were 37% too low, largely as they leave out the ions beyond the cell.", "light": "Missed. All 16 energies were too low, by 0.45 eV on average (17%; DD-r²SCAN's missed by 12% and HISS's by 11%) and by up to 1.3 in ZnO, though changes over 0.2 eV within a host all had the right sign. Ten widths in GaN were within 11% on average, but their order was unreliable.", "cross_sections": "Missed badly. 30 of 44 got a value. The 16 that release under three times their relaxation energy were off by a median factor of 10, and by up to 10⁵. The other 14 were off by a median factor of about 6,000, and by up to 10¹⁰ or more, nearly all too low, as were all 7 at attractive centres.", "barriers": "Missed. The cross-sections' own had a value for only 11, which missed by 0.02 eV on average, or as much as their size. Of the 16 classical barriers on the curves, 8 were under 0.1 eV, and the rest were 0.12 to 2.3 eV. So a high barrier or a small cross-section here doesn't show that the real capture is slow."}, "known_error": "A random sample, of 69 levels of 25 defects, was repeated in HSE06 in a cell about twice as large, at one k-point. In gaps over 2 eV the levels moved by 0.3% of the gap on average, the relaxation energies by 1.5% of their mean and the barriers by 5% of theirs. In narrower gaps those were 1.3%, 7% and 27%, the last mostly in a few cases. Cross-sections typically moved under twofold, but at worst by over 10⁵ (in Ge). By the later, fuller set of those repeats, about one in nine distances between the minima, and one in seven Huang–Rhys factors, moved by 10% or more. Searching 26 crossings in all coordinates changed their barriers by about 20% of their mean, and lowered 5 by over 0.1 eV. In a small cell, VASP's HSE06 repeated 172 sums of the two relaxation energies to 0.3% of their mean in the wider gaps, and to 0.5% in the narrower. In one more it ended in another electronic state, and was 55% higher. A barrier that rests on an extended curve is rough. Searching 61 defects again, with three times the random moves, found a lower state at 7 of their 183 stable charges (4%).", "definitions": "Q is the mass-weighted distance along the straight line from the higher charge's minimum (x = 0) to the lower's (x = 1). A charge's relaxation energy is its energy at the other's structure above its own minimum. Its phonon energy is from the cell's curvature along Q about that minimum, and its Huang–Rhys factor counts the phonons in its relaxation. A barrier on the curves is the least classical energy at which the two states meet, with the carrier at its band's edge. Tunnelling or a crossing off the line can make a real activation energy far lower, and a repulsive centre's field adds to it. Marcus's is (released − λ)²/4λ, for the mean relaxation energy λ, where the two are within twofold. A capture is inverted if it releases more than the final charge's relaxation energy. Light's energies are vertical ones, between the level and that band's edge. They're given where they lie in the gap and both charges keep the carrier on the defect, and don't show that it glows. A width is at half height, for a Gaussian. It takes one vibration along the line for all those in the cell, and so is narrower than they would give wherever soft and stiff ones both take part. A cross-section is for direct capture by many phonons alone, into one final structure, and is the coefficient over √(3kT/m), with the density-of-states mass. It leaves out capture through excited or hydrogen-like states, other vibrations, Auger capture and light, so a real one can be far larger. The carrier is taken to be in its band, though many oxides trap holes by themselves. A host's atom between the sites, with an empty site beside it, has sometimes just swung aside by about 1 Å, with its bonds whole. A small v is a vacancy.", "notes_with_values_in_HSE06_unless_they_name_another_method": ["In this host HSE06 traps a hole with no defect, about 0.35 eV from its band's edge. So a defect binds one only by as much as its level is deeper than that.", "Some of these results are doubtful; see the notes after them."], "band_gap_eV": {"HSE06": 5.62, "DD-r²SCAN": 6.33, "HISS": 6.49, "r²SCAN": 4.47}, "level_above_valence_band_eV": {"HSE06": 3.84, "DD-r²SCAN": 4.09, "HISS": 4.29, "r²SCAN": 3.16}, "distance_between_the_minima_u½Å": {"HSE06": 1.81, "DD-r²SCAN": 1.87, "HISS": 1.81, "r²SCAN": 1.78}, "longest_move_of_an_atom_Å": {"HSE06": 0.21, "DD-r²SCAN": 0.23, "HISS": 0.21, "r²SCAN": 0.21}, "part_of_each_relaxation_energy_from_ions_beyond_the_cell_eV": 0.29, "states": [{"charge": -1, "net_spin_μB": 1, "structure_in_HSE06": "One Sr lies on a 7-fold site of Hf, with 8 O at 2.30 to 3.07 Å. One W lies on a 7-fold site of Hf, with 7 O at 1.89 to 2.15 Å. Those two atoms are 3.70 Å apart.", "relaxation_energy_eV": {"HSE06": 0.95, "DD-r²SCAN": 0.99, "HISS": 1.03, "r²SCAN": 0.88}, "phonon_energy_meV": {"HSE06": 42, "DD-r²SCAN": 42, "HISS": 45, "r²SCAN": 40}, "Huang_Rhys_factor": {"HSE06": 19.0, "DD-r²SCAN": 20.0, "HISS": 20.0, "r²SCAN": 18.0}}, {"charge": -2, "net_spin_μB": 2, "structure_in_HSE06": "One Sr lies on a 7-fold site of Hf, with 8 O at 2.26 to 3.02 Å. One W lies on a 7-fold site of Hf, with 7 O at 2.00 to 2.20 Å. Those two atoms are 3.71 Å apart.", "relaxation_energy_eV": {"HSE06": 0.98, "DD-r²SCAN": 1.03, "HISS": 1.07, "r²SCAN": 0.89}, "phonon_energy_meV": {"HSE06": 42, "DD-r²SCAN": 42, "HISS": 45, "r²SCAN": 40}, "Huang_Rhys_factor": {"HSE06": 20.0, "DD-r²SCAN": 21.0, "HISS": 21.0, "r²SCAN": 18.0}}], "electron_capture": {"reaction": "Sr_Hf–W_Hf(-1) + e⁻ → Sr_Hf–W_Hf(-2)", "centre": "repulsive", "energy_released_eV": {"HSE06": 1.78, "DD-r²SCAN": 2.24, "HISS": 2.21, "r²SCAN": 1.3}, "barrier_on_the_curves_eV": {"r²SCAN": 0.05}, "Marcus's_barrier_eV": {"HSE06": 0.17, "DD-r²SCAN": 0.38, "HISS": 0.32, "r²SCAN": 0.05}, "emitted_light_eV": {"HSE06": 0.79, "DD-r²SCAN": 1.21, "HISS": 1.14, "r²SCAN": 0.41}, "its_width_at_0_K_eV": {"HSE06": 0.54, "DD-r²SCAN": 0.55, "HISS": 0.57}, "absorbed_light_that_frees_the_carrier_eV": {"HSE06": 2.73, "DD-r²SCAN": 3.23, "HISS": 3.24, "r²SCAN": 2.18}, "doubts_on_the_cross_section": "With the coupling at Sr_Hf–W_Hf(-1) instead, HSE06 gives 1e-19 cm².", "direct_multiphonon_cross_section_at_300_K_cm²": {"HSE06": 4.8e-18, "DD-r²SCAN": 7.8e-20, "HISS": 2.5e-19, "r²SCAN": 6.5e-17}, "its_range_among_the_hybrids_in_decades": 1.8, "in_HSE06": {"coupling_eV_per_u½Å": 0.037, "coupling_taken_at": "Sr_Hf–W_Hf(-2)", "Sommerfeld_factor_at_300_K": 0.015, "coefficient_at_300_K_cm³_per_s": 4.2e-11, "cross_section_cm²": {"150 K": 7.4e-19, "450 K": 1.6e-17}, "its_activation_energy_near_300_K_eV": 0.08}}, "hole_capture": {"reaction": "Sr_Hf–W_Hf(-2) + h⁺ → Sr_Hf–W_Hf(-1)", "centre": "attractive", "energy_released_eV": {"HSE06": 3.84, "DD-r²SCAN": 4.09, "HISS": 4.29, "r²SCAN": 3.16}, "barrier_rests_on_an_extended_curve_in": "HSE06, DD-r²SCAN, HISS and r²SCAN", "barrier_on_the_curves_eV": {"HSE06": "over 2.5", "DD-r²SCAN": "over 2.5", "HISS": "over 2.5"}, "Marcus's_barrier_eV": {"HSE06": 2.14, "DD-r²SCAN": 2.34, "HISS": 2.49, "r²SCAN": 1.47}, "emitted_light_eV": {"HSE06": 2.89, "DD-r²SCAN": 3.1, "HISS": 3.25, "r²SCAN": 2.29}, "its_width_at_0_K_eV": {"HSE06": 0.52, "DD-r²SCAN": 0.52, "HISS": 0.55, "r²SCAN": 0.5}, "absorbed_light_that_frees_the_carrier_eV": {"HSE06": 4.82, "DD-r²SCAN": 5.12, "HISS": 5.36, "r²SCAN": 4.05}, "doubts_on_the_cross_section": "In HSE06 the capture releases over three times its relaxation energy, where one vibration gives far too little, and other routes usually take over. An attractive centre often captures much faster through its hydrogen-like states.", "direct_multiphonon_cross_section_at_300_K_cm²": {"HSE06": "under 1e-24", "DD-r²SCAN": "under 1e-24", "HISS": "under 1e-24", "r²SCAN": "under 1e-24"}, "in_HSE06": {"coupling_eV_per_u½Å": 0.015, "coupling_taken_at": "Sr_Hf–W_Hf(-1)", "Sommerfeld_factor_at_300_K": 18.0}}, "agreement_between_methods": {"the_level_lies": {"in the gap's upper half": "HSE06, DD-r²SCAN, HISS and r²SCAN"}, "the_lower_barrier_on_the_curves_is": {"the electron's": "HSE06, DD-r²SCAN, HISS and r²SCAN"}, "the_electron's_capture_is": {"inverted": "HSE06, DD-r²SCAN, HISS and r²SCAN"}, "the_hole's_capture_is": {"inverted": "HSE06, DD-r²SCAN, HISS and r²SCAN"}, "range_of_λ_among_the_hybrids_as_percent_of_its_mean": 9}, "atoms_in_HSE06": {"orbital_that_takes_the_carrier": "By Löwdin's projections at x = 0.5 and one k-point, which can make like atoms differ, it has 69% on W1 (mostly d) and 7% on O1 (mostly p), and 1% on the half of the atoms that is furthest from the defect.", "bonds_and_near_distances_that_change_most_Å_from_-1_to_-2": ["Zr2–O2 2.288 → 2.149", "O2–W1 1.946 → 2.072", "Zr1–O1 2.078 → 1.968", "O1–W1 1.892 → 2.000", "O2–Hf1 2.222 → 2.139", "Zr2–O14 2.254 → 2.326"], "columns": "atom | place at x = 0, in Å from the defect's middle | move to x = 1, in Å | moments at x = 0 and 1, in μB | Bader charges likewise", "nearest_atoms": ["Sr1 | 1.26 -1.35 0.03 | -0.01 0.01 0.01 | 0.00 0.01 | 1.60 1.59", "W1 | -1.26 1.35 -0.03 | -0.01 0.03 0.03 | 0.75 1.52 | 2.88 2.50", "O1 | 0.32 0.59 -0.75 | -0.06 -0.13 -0.16 | 0.02 0.07 | -1.26 -1.31", "O2 | -2.19 -0.24 -0.67 | -0.02 -0.10 -0.04 | 0.04 0.05 | -1.31 -1.34", "O3 | -0.77 0.28 1.65 | 0.04 -0.03 0.01 | 0.02 0.03 | -1.32 -1.35", "O4 | -2.63 2.24 1.25 | -0.06 0.02 0.03 | 0.02 0.05 | -1.35 -1.36", "O5 | -0.32 2.76 -1.24 | 0.04 0.02 0.00 | 0.02 0.03 | -1.32 -1.34", "O6 | -0.10 2.64 1.22 | 0.00 0.02 0.03 | 0.01 0.03 | -1.36 -1.36", "O7 | -2.83 2.24 -1.21 | -0.03 0.04 -0.02 | 0.01 0.03 | -1.34 -1.36", "O8 | -0.20 -2.53 1.40 | 0.00 -0.01 0.00 | 0.00 0.00 | -1.37 -1.37", "O9 | 3.19 -0.27 -0.88 | 0.01 -0.01 0.01 | 0.00 0.00 | -1.36 -1.36", "O10 | 1.91 -0.38 2.15 | 0.01 0.01 0.00 | 0.00 0.00 | -1.34 -1.34", "O11 | 2.53 -2.92 -1.35 | 0.00 0.00 0.00 | 0.00 0.00 | -1.39 -1.39", "O12 | -0.39 -2.52 -1.33 | 0.00 -0.03 0.00 | 0.00 0.00 | -1.37 -1.37", "Zr1 | 1.00 1.32 -2.57 | -0.04 -0.03 0.02 | 0.01 0.03 | 2.72 2.71", "O13 | -0.77 0.28 -3.27 | -0.01 -0.03 -0.09 | 0.00 0.00 | -1.37 -1.37", "Zr2 | -1.63 -1.42 -2.55 | 0.01 0.04 0.06 | 0.01 0.02 | 2.73 2.73", "Hf1 | -3.96 -1.39 0.03 | 0.03 0.01 -0.01 | 0.01 0.01 | 2.77 2.77", "O14 | -0.04 -2.39 -3.82 | 0.03 -0.02 0.00 | 0.00 0.00 | -1.39 -1.39"]}, "curves_in_HSE06": {"columns": "x | Q in u½Å | the cell's energy in eV above its own minimum, of Sr_Hf–W_Hf(-1) | of Sr_Hf–W_Hf(-2). Brackets mark a point that the curve leaves out, as one charge's electrons are changing their state there or before it, and a dash one that wasn't obtained.", "points": ["-1.88 | -3.40 | 2.609 | –", "-1.39 | -2.52 | 1.407 | –", "-0.92 | -1.67 | 0.606 | (2.459)", "-0.45 | -0.82 | 0.144 | 1.451", "0.00 | 0.00 | 0.000 | 0.696", "0.25 | 0.45 | 0.043 | 0.393", "0.50 | 0.91 | 0.170 | 0.175", "0.75 | 1.36 | 0.378 | 0.044", "1.00 | 1.81 | 0.663 | 0.000", "1.45 | 2.62 | 1.359 | 0.140", "1.92 | 3.49 | 2.380 | 0.599", "2.41 | 4.38 | (3.724) | 1.399", "2.93 | 5.32 | – | 2.599"]}, "host_crystal": {"primitive_cell_Å": ["0.0000 5.0511 0.0000", "-0.0077 0.0000 5.0781", "5.2654 0.0000 -0.0080"], "supercell_matrix": [[-2, 1, -1], [1, -2, -1], [-1, -2, 1]], "nearest_image_Å": 12.5, "means_over_directions_in_r²SCAN": {"optical_permittivity": 4.88, "static_permittivity": 23.6, "mean_longitudinal_optical_phonon_meV": 83}, "masses_of_one_band_and_valley_in_HSE06": {"electron": {"density_of_states": 1.8, "harmonic_mean": 1.8}, "hole": {"density_of_states": 2.5, "harmonic_mean": 1.7}}}, "notes_on_the_results": {"notes_with_values_in_HSE06_unless_they_name_another_method": ["This Sr_Hf–W_Hf(-1) lies 0.07 eV above the lowest that was found at that charge, and so is metastable. The level between the two charges' lowest states is at 3.92 eV from the valence band's edge."]}, "run_times": ["HSE06 relaxation and search for lower electronic states in our DFT code, 4 runs (144 atoms): 36 to 54 s each on one H100.", "HSE06 in our DFT code: both charges' relaxations, the points of both curves, and the searches for lower electronic states (144 atoms): 329 s on one H100.", "HSE06 relaxation of the perfect supercell, and band edges in the primitive cell, in our DFT code (144 atoms): 24 s on one H200.", "HSE06 electron–phonon couplings with the band edges in our DFT code (144 atoms): 197 s on one H100.", "DD-r²SCAN in our DFT code: both charges' relaxations, the points of both curves, and the searches for lower electronic states (144 atoms): 400 s on one H100.", "DD-r²SCAN relaxation of the perfect supercell, and band edges in the primitive cell, in our DFT code (144 atoms): 24 s on one H200.", "HISS in our DFT code: both charges' relaxations, the points of both curves, and the searches for lower electronic states (144 atoms): 409 s on one H100.", "HISS relaxation of the perfect supercell, and band edges in the primitive cell, in our DFT code (144 atoms): 34 s on one H200.", "r²SCAN in our DFT code: both charges' relaxations, the points of both curves, and the searches for lower electronic states (144 atoms): 1,387 s on 32 vCPUs (AMD EPYC 9755).", "r²SCAN relaxation of the perfect supercell, and band edges in the primitive cell, in our DFT code (144 atoms): 17 s on 32 vCPUs (AMD EPYC)."]}